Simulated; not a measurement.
{"formula": "SrBiGaO4", "space_group": "Cmcm", "property": "Seebeck coefficient against doping and temperature", "of": {"carriers": "holes"}, "method": {"name": "Boltzmann equation at a constant relaxation time, on HSE06's bands with spin–orbit coupling, as our own script fitted them to its levels and r²SCAN's", "program": "The DFT code and BoltzTraP2 26.3.1", "known_error": "In our only tests with gaps over 1 eV in r²SCAN, on three oxides and TiCoSb, whose gaps reach 2.2 eV, it fell short of all 14 measured coefficients, typically by a third."}, "notes": ["BoltzTraP2 interpolated the bands from 532 k-points that symmetry leaves distinct, and misses further points near the edges by about 1 meV.", "Each mass is that of one parabolic band with as many holes and the same conductivity or Seebeck coefficient.", "While one sign of carrier conducts, the coefficient depends on how the relaxation time changes with energy, and not on its length. The second set of values has scattering in proportion to the density of states, which in doped crystals missed measurements by more, nearly always falling short, and sometimes had the wrong sign.", "Doping only moves the Fermi level in the static crystal's bands, which is crude at 10²¹ per cm³. Phonon drag and polarons are left out, and whether the crystal can be so doped or so heated isn't calculated.", "The remaining notes are on the crystal's structure and ground state.", "With spin–orbit coupling a gap in r²SCAN is usually too narrow, so it needn't be nearer the real one than the gap without."], "caution": "Some of these results are doubtful; see the notes after them.", "structure": {"cell": {"a": 6.179, "b": 9.577, "c": 7.538}, "sites": [["Sr", "4a", 0, 0, 0], ["Bi", "4c", 0, 0.3252, 0.25], ["Ga", "4c", 0, 0.6396, 0.25], ["O", "8f", 0, 0.2622, 0.5464], ["O", "8g", 0.2205, 0.4983, 0.25]], "relaxed_in": "r²SCAN", "starting_structure": "a calculated one from the Alexandria database"}, "values": {"net_doping_per_cm3": [1e+18, 1e+19, 1e+20, 1e+21], "seebeck_coefficient_microvolt_per_K": {"300 K": [611, 414, 227, 94], "600 K": [721, 523, 328, 152], "900 K": [771, 573, 375, 184]}, "seebeck_coefficient_with_scattering_by_density_of_states_microvolt_per_K": {"300 K": [542, 345, 161, 53], "600 K": [651, 454, 262, 121], "900 K": [728, 530, 336, 172]}, "seebeck_coefficient_by_axis_microvolt_per_K": {"a": {"300 K": [600, 402, 212, 71], "600 K": [688, 490, 295, 115], "900 K": [731, 533, 336, 145]}, "b": {"300 K": [573, 376, 186, 50], "600 K": [659, 461, 265, 89], "900 K": [701, 503, 306, 115]}, "c": {"300 K": [619, 422, 234, 99], "600 K": [730, 532, 336, 157], "900 K": [778, 580, 382, 189]}}, "conductivity_over_relaxation_time_1e18_per_ohm_m_s": {"300 K": [0.037, 0.37, 3.7, 37], "600 K": [0.037, 0.37, 3.7, 36], "900 K": [0.036, 0.36, 3.6, 36]}, "conductivity_over_relaxation_time_by_axis_1e18_per_ohm_m_s": {"a": {"300 K": [0.0045, 0.045, 0.45, 3.5], "600 K": [0.0038, 0.038, 0.37, 3.1], "900 K": [0.0031, 0.031, 0.31, 2.6]}, "b": {"300 K": [0.016, 0.16, 1.5, 8.6], "600 K": [0.011, 0.11, 1.0, 7.0], "900 K": [0.0079, 0.078, 0.76, 5.7]}, "c": {"300 K": [0.089, 0.89, 9.1, 98], "600 K": [0.095, 0.96, 9.6, 99], "900 K": [0.098, 0.98, 9.8, 99]}}, "fermi_level_below_the_valence_band_top_eV": {"300 K": [-0.11, -0.05, 0.01, 0.13], "600 K": [-0.29, -0.17, -0.05, 0.11], "900 K": [-0.49, -0.31, -0.13, 0.08]}, "conductivity_mass_in_electron_masses": {"300 K": [0.77, 0.77, 0.76, 0.77], "600 K": [0.77, 0.77, 0.77, 0.78], "900 K": [0.78, 0.78, 0.78, 0.79]}, "seebeck_mass_in_electron_masses": {"300 K": [2.5, 2.5, 2.6, 3.3], "600 K": [2.9, 2.9, 3.0, 3.1], "900 K": [2.9, 2.9, 2.9, 2.8]}, "highest_power_factor_over_relaxation_time_1e10_W_per_m_K2_s": {"300 K": 32, "600 K": 83, "900 K": 120}, "doping_at_that_power_factor_per_cm3": {"300 K": 1e+21, "600 K": 1e+21, "900 K": 1e+21}, "seebeck_coefficient_at_that_power_factor_microvolt_per_K": {"300 K": 94, "600 K": 152, "900 K": 184}, "with_a_coefficient_of_at_least_100_microvolt_per_K": {"highest_power_factor_over_relaxation_time_1e10_W_per_m_K2_s": {"300 K": 32}, "doping_at_that_power_factor_per_cm3": {"300 K": 9e+20}, "seebeck_coefficient_at_that_power_factor_microvolt_per_K": {"300 K": 101}}, "gap_of_these_bands_eV": 2.57}, "ground_state": {"method": "r²SCAN", "program": "dft", "energy_above_hull_meV_per_atom": 106, "magnetic_order": "none"}, "notes_on_the_results": {"notes": ["The bands are r²SCAN's, corrected by a fit to HSE06's own levels at 38 k-points. Near the edges the fit misses a point that is left out of it by about 5 meV, on average.", "The bands have a gap of 2.57 eV, against a gap of 1.95 eV in r²SCAN with spin–orbit coupling.", "Within 0.3 eV of their top, the valence bands have maxima at a point near k = (0.01, 0.99, 0.46) (one valley). Here k is in the reciprocal axes of the conventional cell. Valleys with a barrier of under 15 meV between them count as one.", "The values without an axis are for grains of all orientations side by side. It can conduct under 5% as well along a as it does at best, so the coefficient there is of little use.", "The highest power factor is sought among the dopings of 10¹⁷ to 10²¹ per cm³ that give the coefficient the carriers' own sign, and leave the Fermi level within 0.5 eV of the gap. At 300, 600 and 900 K it is still rising at one of those limits. At 300 K its coefficient is under 100 μV/K in size, so the carriers' own conduction of heat would leave a poor thermoelectric.", "The remaining notes are on the crystal's structure and ground state.", "Without spin–orbit coupling, a wide gap in r²SCAN of an oxide of Bi is typically within about 10% of the measured edge of absorption."]}, "run_times": {"this_property": ["r²SCAN+SOC single point with band energies, 10 runs (14 atoms, 48 k-points): from 12 s (bands at 8 k-points) to 58 s (bands at 91 k-points) on 16 vCPUs (Intel Xeon), summing to 5.3 min.", "Gaussian-process model of a hybrid's correction to the bands, 3 runs: 2 s each on 4 vCPUs (AMD EPYC), summing to 6 s.", "HSE06+SOC single point with band energies, 2 runs (14 atoms, 3×3×3 k-mesh, light settings): 97 s (bands at 18 k-points) and 3.4 min (bands at 12 k-points) on 16 vCPUs (Intel Xeon).", "BoltzTraP2, band interpolation and Boltzmann transport (14 atoms, 7 bands, 532 irreducible k-points): 12 s on 4 vCPUs (AMD EPYC).", "BoltzTraP2, band interpolation and search for valleys (14 atoms, 7 bands, 532 irreducible k-points): 10 s on 4 vCPUs (AMD EPYC).", "Together these used 2.8 vCPU-hours."]}}